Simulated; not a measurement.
{"formula": "CuInO2", "space_group": "R-3m", "property": "point defect", "of": {"defect": "Sn on In's site"}, "method": {"name": "r²SCAN supercell at one k-point, searched from several starting structures in PBEsol, corrected for its size, and set against HSE06's band edges", "program": "VASP 6.6.1, with our DFT code for the band edges and the permittivity, and pydefect 0.10.1 for the correction", "known_error": "Twenty donors' levels were 0.15 eV from measured ones on average, but the seven deeper than 0.1 eV were 0.4 off and the worst 1.4; formation energies were 0.5 eV off for Schottky and Frenkel pairs, nearly all in halides, and a like calculation of neutral oxygen vacancies was 0.8 eV off."}, "notes": ["Charges from +1 to −1 were calculated, in a supercell of 64 atoms whose images lie 9.6 Å apart. There, at one mean-value k-point, away from Γ, VASP relaxed seven defect structures with PBEsol, and then, with r²SCAN, the best at each charge that the defect held. A relaxation stops, often at its first step in the second functional, once it is predicted to gain under 4 meV more in the first or 8 meV in the second, and that gain is counted. One that runs out of steps may have up to 50 meV left. The size correction (after Kumagai and Oba) uses a static permittivity of 6.7 to 9.0 by axis.", "Only the nearest neighbours are listed, so longer bonds may be left out.", "The remaining notes are on the crystal's structure and ground state.", "r²SCAN binds monovalent Cu in oxides too weakly against divalent Cu and the metal, by about 0.1 eV for each Cu atom in our test against measurement. So it makes Cu₂O unstable against CuO and Cu, though the real one is stable.", "r²SCAN puts Cu's and Ag's filled d levels too high, so such a compound's gap is typically 0.8 to 1.5 eV too narrow, and can close."], "caution": "Some of these results are doubtful; see the notes after them.", "structure": {"cell": {"a": 3.307, "c": 17.318}, "sites": [["Cu", "3a", 0, 0, 0], ["In", "3b", 0, 0, 0.5], ["O", "6c", 0, 0, 0.1056]], "relaxed_in": "r²SCAN", "starting_structure": "a measured one from the Crystallography Open Database"}, "values": {"host_band_gap_eV": 1.69, "stable_charges": [1, 0], "transition_levels": [{"charges": "+1/0", "above_valence_band_eV": 1.59, "below_conduction_band_eV": 0.1, "kind": "shallow donor"}], "formation_energy_with_fermi_level_at_valence_band_top_eV": {"+1": -0.45, "0": 1.14}, "formation_energy_with_fermi_level_in_mid_gap_eV": 0.39, "growth_for_these_energies": {"favours_the_defect": "most", "chemical_potentials_from_elements_at_0_K_eV": {"Sn": -2.52, "In": -2.31}, "in_equilibrium_with": ["the phases into which the crystal would decompose, in its place", "elemental Cu", "solid SnO₂ from the Materials Project"]}}, "ground_state": {"method": "r²SCAN", "program": "our DFT code", "energy_above_hull_meV_per_atom": 21, "magnetic_order": "none"}, "notes_on_the_results": {"notes": ["Aligned by the mean electrostatic potential, HSE06's valence-band top lies 0.78 eV below r²SCAN's, and its conduction-band bottom 0.20 eV above r²SCAN's, whose gap is 0.70 eV with the supercell's settings. Unless it is said below, a deep level stays put while those edges move, so its depth changes by that edge's shift.", "The level (+1/0) is shallow: no deeper state of its electron was found by a search that began in PBEsol, and a hydrogen-like model with a calculated band mass of 0.5 free-electron masses binds it by roughly 0.1 eV.", "At a charge of +1, it has 6 O at 2.09 Å, where In had 6 O at 2.18 Å.", "These energies put the crystal 21 meV per atom above its competing phases of other formulas, which is within the functional's error, so it is taken as level with them, which narrows the chemical potentials' range or fixes them.", "At a charge of −1 the extra electrons spread widely from each of the search's usual starting structures that settled in PBEsol, whose conduction band lies too low. So three distorted starting structures were relaxed again at a k-point where that band lies 0.73 eV higher. None gave a settled structure with those electrons localised in the gap. A DX centre isn't ruled out.", "O₂ is taken as no richer than at 1000 K and 1 bar, and all else is at 0 K. With the Fermi level less than 0.45 eV above the valence-band top its energy is below zero, so it would form until it had pushed the Fermi level back."]}, "run_times": {"this_property": ["Our DFT code, r²SCAN single point (4 atoms, 196 k-points): 5 s on 4 vCPUs (AMD EPYC).", "Our DFT code, HSE06 single point with band energies (4 atoms, 256 k-points, bands at 2 k-points): 20 s on 16 vCPUs (AMD EPYC).", "Our DFT code, r²SCAN single point with band energies (4 atoms, 432 k-points, bands at 4 k-points): 5 s on 4 vCPUs (AMD EPYC).", "Our DFT code, r²SCAN DFPT Γ-point phonons, permittivity and Born charges with their ground state (4 atoms, 500 k-points, further k-points of its own for the field's response): 23 s on 16 vCPUs (AMD EPYC).", "pydefect, finite-size charge corrections, 6 runs: 2 to 3 s each on 4 vCPUs (AMD EPYC), summing to 13 s.", "Its runs, timed or not, include those on the perfect crystal, and any on an element, but not those behind its hull of competing phases."]}}